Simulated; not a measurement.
{"formula": "Ni4Ag2Si7", "space_group": "C2/m", "property": "electric field gradients and quadrupole couplings", "method": {"name": "r²SCAN", "program": "our DFT code", "known_error": "In our tests on 74 crystals, 83 quadrupole couplings of various elements lay typically 10% from the measured ones, and within 25% four times in five, though small ones can be far off."}, "notes": ["The gradients are for atoms at rest. Vzz is the tensor's principal value of largest size. A coupling is the size of eQVzz/h, for the isotope's tabulated quadrupole moment Q (Stone, IAEA, INDC(NDS)-0833, 2021). A site's number counts its element's sites in the structure's order."], "caution": "Some of these results are doubtful; see the notes after them.", "values": {"sites": {"Ni1": {"Vzz_1e21_V_per_m2": 1.84, "asymmetry": 0.25, "Vzz_axis": "at 25° to its shortest bond (to Si)", "isotope": "61Ni", "quadrupole_coupling_size_MHz": 7.21, "highest_NQR_line_MHz": 3.64}, "Ni2": {"Vzz_1e21_V_per_m2": 0.65, "asymmetry": 0.7, "Vzz_axis": "at 79° to its shortest bond (to Si)", "isotope": "61Ni", "quadrupole_coupling_size_MHz": 2.56, "highest_NQR_line_MHz": 1.38}, "Ag": {"Vzz_1e21_V_per_m2": 7.42, "asymmetry": 0.63}, "Si1": {"Vzz_1e21_V_per_m2": 7.99, "asymmetry": 0.9}, "Si2": {"Vzz_1e21_V_per_m2": 0.42, "asymmetry": 0.2}, "Si3": {"Vzz_1e21_V_per_m2": 0.8, "asymmetry": 0.07}, "Si4": {"Vzz_1e21_V_per_m2": 2.89, "asymmetry": 0.29}}}, "structure": {"cell": {"a": 12.748, "b": 3.757, "c": 7.993, "beta": 109.94}, "sites": [["Ni", "4i", 0.1541, 0, 0.5867], ["Ni", "4i", 0.4926, 0, 0.8338], ["Ag", "4i", 0.3041, 0, 0.9101], ["Si", "2a", 0, 0, 0], ["Si", "4i", 0.0053, 0, 0.3324], ["Si", "4i", 0.3337, 0, 0.5749], ["Si", "4i", 0.3513, 0, 0.2499]], "relaxed_in": "r²SCAN", "starting_structure": "a guess, made by putting other elements into another crystal's structure, and relaxing or resizing it with learned potentials"}, "ground_state": {"method": "r²SCAN", "program": "our DFT code", "energy_above_hull_meV_per_atom": 36, "magnetic_order": "none"}, "notes_on_the_results": {"notes": ["By Löwdin's projections, Ni1's d orbitals hold 8.86 electrons, and dxy + dx²−y² − (dxz + dyz)/2 − dz² is +0.01, with z along the axis of Vzz; Ni2's d orbitals hold 8.89 electrons, and dxy + dx²−y² − (dxz + dyz)/2 − dz² is −0.07, with z along the axis of Vzz. These counts move charge from anions to cations, so they compare only between sites with like neighbours, and to about 0.03 electron. A positive imbalance makes Vzz more positive, but uneven p orbitals, which aren't counted, often outweigh it.", "The gradient at Ni1 and Ni2 is less sure than the known error says. In our repeats of gradients over 0.3 × 10²¹ V/m² that passed our other checks, our DFT code's and VASP's sizes differed by over a quarter at 17 of 48 sites of Ni and 12 of 44 of Ir, against 4% of all others.", "At Ag, Si1, Si2, Si3 and Si4, a coarser mesh of k-points may change the gradient by up to a quarter, or by 0.04 × 10²¹ V/m² where it is small.", "Where the asymmetry is near 1, Vzz's sign and axis say little."]}, "run_times": {"this_property": ["Our DFT code, r²SCAN single point with electric field gradients, 2 runs (13 atoms): 13 s (1,176 k-points) and 13 s (525 k-points) on 16 vCPUs (AMD EPYC).", "Our DFT code, r²SCAN single point (13 atoms, 525 k-points): 21 s on 16 vCPUs (AMD EPYC).", "Together these used 13 vCPU-minutes."]}}